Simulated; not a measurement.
{"material": "amorphous Al₀.₈Ge₀.₂O₁.₆ on 4H-SiC", "family": "amorphous insulators on GaN and silicon carbide", "design": {"channel": "4H-SiC", "host": "Al", "guest": "Ge", "share": 0.2, "nitrogen": 0}, "what": "one cell of amorphous Al₀.₈Ge₀.₂O₁.₆", "formula": "Al36Ge9O72", "method": "Quenched from the melt with the learned potential PET-MAD, which also gave the vibrations, and relaxed with its cell in r²SCAN (our DFT code). The gap with vibrations is from one snapshot, so its difference from the gap at rest is noisy. A gap is at Γ. It passes over one filled level for every 20 anions, and up to as many empty ones that are spread over fewer than ten atoms. Our DFT code is version 0.2.0, and VASP is version 6.6.1, in our patched build r10. PET-MAD gives forces in two ways, as the gradient of its energy and by a quicker direct prediction, which needn't agree with it. This cell was quenched with the gradient, and the glasses in the method's own check against measurements with the direct forces. The optical permittivity is from r²SCAN in VASP.", "check_against_measurements": {"summary": "Barriers for holes were compared with 18 photoemission values from three groups, mostly of simple oxides on GaN. A change of insulator within one group's values was 0.63 eV off, against 1.03 eV for predicting no change, but among the metal oxides alone it was hardly better than predicting no change. Barriers for electrons failed the same check (1.6 eV off, no better than no change), and oxynitrides, the interface's own dipole and the other properties are unchecked.", "properties": {"barrier for holes": {"bar": "missed, with an error in a change of 0.63 eV, where 0.5 was allowed and predicting no change gives 1.03", "least_change_taken_as_resolved": "0.65 eV"}}, "failed": {"barrier for electrons": "an error in a change of 1.63 eV, against a bar of 0.50 and 1.60 for predicting no change"}}, "known_limit": "Against 12 measured cases on GaN and SiC, ten of this method's conduction edges were within about 0.8 eV, as often high as low. MgO's was about 3 eV too low, and that of an oxide of Al and Ti 1.5 eV too high. So a change in the barrier for electrons between insulators was no better than predicting none.", "caveats": ["By our own rule, a cell is partly crystallised if its cations' strongest Bragg peak is over half a perfect crystal's. Glassy ones have 0.15 to 0.4 of it, and some lie between.", "The hybrid's gaps of these glasses can miss those of real films by about 2 eV either way. Silica's is 9.9 eV against a measured 8.9 (Afanas'ev and Stesmans, 2000), and MgO's barriers on GaN are 2.3 eV for holes and 0.1 for electrons, against a measured 1.2 and 2.8 (Supardan and colleagues, 2019)."], "quench_ps": 13.8, "partly_crystallised": false, "density_g_cm3": 3.088, "optical_permittivity_zz": 2.605, "gap_ev": {"r2scan": 3.984, "hse06": 5.111, "dielectric_dependent_pbe0": 7.243, "dielectric_dependent_pbe0_with_vibrations": 6.901}, "cations": {"Al": {"anions_around": 4.306, "median_bond_angstrom": 1.804}, "Ge": {"anions_around": 4.0, "median_bond_angstrom": 1.751}}, "largest_force_left_ev_angstrom": 0.02, "structure_from_learned_potential": {"lattice_angstrom": [[11.428, 0.0, 0.0], [0.0, 11.428, 0.0], [0.0, 0.0, 11.428]], "sites_fractional": [["Al", 0.8786, 0.0392, 0.9143], ["O", 0.8313, 0.8954, 0.8809], ["Al", 0.1867, 0.1706, 0.5324], ["O", 0.3114, 0.8184, 0.6311], ["O", 0.0785, 0.1134, 0.2244], ["O", 0.5148, 0.6196, 0.7484], ["O", 0.3331, 0.5058, 0.2082], ["Al", 0.6664, 0.0634, 0.6297], ["O", 0.4058, 0.4906, 0.9249], ["Al", 0.2464, 0.7157, 0.0186], ["O", 0.5086, 0.3656, 0.5075], ["O", 0.7246, 0.9633, 0.5284], ["O", 0.6947, 0.4402, 0.6685], ["O", 0.681, 0.7135, 0.9176], ["Al", 0.0338, 0.8656, 0.0754], ["O", 0.1998, 0.2794, 0.6667], ["O", 0.8085, 0.814, 0.3908], ["O", 0.3289, 0.7293, 0.3873], ["O", 0.0052, 0.8731, 0.2334], ["O", 0.1656, 0.324, 0.1834], ["O", 0.0011, 0.1001, 0.8324], ["O", 0.7217, 0.7832, 0.683], ["O", 0.9732, 0.0052, 0.0358], ["O", 0.1776, 0.8468, 0.0451], ["O", 0.6522, 0.9257, 0.0513], ["Al", 0.7808, 0.7987, 0.9963], ["Ge", 0.3789, 0.5815, 0.81], ["O", 0.0068, 0.2549, 0.0269], ["Al", 0.3415, 0.2269, 0.7149], ["Al", 0.0272, 0.9465, 0.5421], ["Ge", 0.1227, 0.031, 0.7703], ["O", 0.2741, 0.0753, 0.7862], ["Al", 0.4608, 0.8752, 0.614], ["O", 0.7478, 0.1183, 0.9606], ["O", 0.1263, 0.8847, 0.7984], ["O", 0.3931, 0.7049, 0.0683], ["Al", 0.1738, 0.2171, 0.3082], ["Al", 0.2094, 0.7737, 0.7364], ["O", 0.5695, 0.5029, 0.116], ["O", 0.0807, 0.4238, 0.827], ["O", 0.9536, 0.0174, 0.4232], ["Al", 0.8244, 0.2166, 0.7129], ["Al", 0.0803, 0.9903, 0.3272], ["O", 0.5944, 0.3082, 0.9515], ["Al", 0.6125, 0.5049, 0.2699], ["O", 0.8931, 0.5878, 0.664], ["O", 0.5235, 0.1462, 0.3893], ["O", 0.081, 0.4643, 0.5813], ["Al", 0.6436, 0.1422, 0.2882], ["O", 0.328, 0.2769, 0.3151], ["Al", 0.9978, 0.6136, 0.0722], ["O", 0.7202, 0.0035, 0.2801], ["O", 0.4689, 0.0693, 0.9471], ["Al", 0.9758, 0.3613, 0.9115], ["Al", 0.8104, 0.9705, 0.4035], ["Al", 0.8263, 0.8934, 0.7254], ["Al", 0.7411, 0.2737, 0.9665], ["Al", 0.7991, 0.3399, 0.2537], ["Al", 0.4753, 0.7558, 0.3717], ["O", 0.8428, 0.3014, 0.8516], ["O", 0.7713, 0.7856, 0.1632], ["Al", 0.4371, 0.0733, 0.4932], ["Al", 0.2691, 0.8323, 0.476], ["Al", 0.4486, 0.3443, 0.9094], ["O", 0.3422, 0.17, 0.5647], ["O", 0.4734, 0.31, 0.7423], ["O", 0.5141, 0.8556, 0.7608], ["O", 0.9618, 0.4664, 0.03], ["O", 0.9363, 0.7498, 0.0221], ["O", 0.5901, 0.1595, 0.1445], ["O", 0.5506, 0.7881, 0.5086], ["O", 0.3216, 0.259, 0.8752], ["O", 0.7913, 0.0534, 0.7308], ["O", 0.1033, 0.2742, 0.4416], ["O", 0.5587, 0.356, 0.2737], ["O", 0.1454, 0.6091, 0.0554], ["O", 0.2167, 0.0954, 0.0303], ["Al", 0.0292, 0.3687, 0.1346], ["O", 0.7584, 0.4876, 0.2936], ["Ge", 0.6556, 0.8832, 0.1996], ["Ge", 0.3269, 0.1153, 0.9341], ["Ge", 0.1666, 0.4243, 0.7057], ["O", 0.5252, 0.629, 0.2893], ["O", 0.9378, 0.2553, 0.6277], ["Ge", 0.017, 0.6136, 0.5766], ["Ge", 0.4415, 0.5896, 0.1486], ["O", 0.8748, 0.4355, 0.4756], ["O", 0.2812, 0.6973, 0.854], ["O", 0.9394, 0.8703, 0.6325], ["O", 0.9838, 0.6319, 0.4297], ["O", 0.7461, 0.329, 0.1092], ["O", 0.1112, 0.0568, 0.6163], ["O", 0.1968, 0.0865, 0.3966], ["O", 0.6816, 0.2163, 0.6427], ["O", 0.7619, 0.2213, 0.3359], ["Al", 0.0732, 0.1203, 0.0714], ["Al", 0.8961, 0.7657, 0.2694], ["O", 0.5195, 0.0288, 0.6181], ["O", 0.1229, 0.6875, 0.6473], ["Ge", 0.6049, 0.7398, 0.7895], ["O", 0.72, 0.6249, 0.4913], ["Al", 0.6038, 0.0699, 0.0185], ["O", 0.4151, 0.3133, 0.0743], ["Al", 0.9909, 0.3429, 0.5213], ["Al", 0.7062, 0.7776, 0.5194], ["Al", 0.5685, 0.3265, 0.1133], ["Al", 0.4666, 0.2955, 0.384], ["O", 0.9383, 0.625, 0.2188], ["O", 0.384, 0.9366, 0.4717], ["O", 0.1255, 0.8784, 0.445], ["O", 0.9495, 0.3863, 0.2633], ["Al", 0.9063, 0.5255, 0.3392], ["Ge", 0.7827, 0.5201, 0.5789], ["O", 0.5282, 0.8605, 0.2699], ["Al", 0.5821, 0.3411, 0.6353], ["Al", 0.3159, 0.3604, 0.1808], ["O", 0.2956, 0.5044, 0.704]]}, "structure_after_r2scan": {"lattice_angstrom": [[11.193, -0.146, 0.05], [-0.146, 11.82, -0.206], [0.05, -0.206, 11.293]], "sites_fractional": [["Al", 0.8713, 0.0366, 0.9038], ["O", 0.8246, 0.8941, 0.8686], ["Al", 0.1823, 0.1722, 0.5309], ["O", 0.3133, 0.8244, 0.6296], ["O", 0.0693, 0.1125, 0.221], ["O", 0.5113, 0.6289, 0.7404], ["O", 0.329, 0.502, 0.2038], ["Al", 0.6645, 0.0673, 0.6436], ["O", 0.4136, 0.492, 0.9233], ["Al", 0.2539, 0.7217, 0.0223], ["O", 0.5138, 0.3587, 0.5134], ["O", 0.7359, 0.9632, 0.5543], ["O", 0.6954, 0.4368, 0.6794], ["O", 0.6779, 0.715, 0.9131], ["Al", 0.0384, 0.8691, 0.0664], ["O", 0.1995, 0.2809, 0.6643], ["O", 0.7993, 0.8072, 0.3902], ["O", 0.3224, 0.7252, 0.3879], ["O", 0.0017, 0.876, 0.2254], ["O", 0.1651, 0.3187, 0.1857], ["O", 0.0071, 0.1002, 0.8373], ["O", 0.7278, 0.7713, 0.6733], ["O", 0.968, 0.9996, 0.0282], ["O", 0.1867, 0.8499, 0.046], ["O", 0.6309, 0.9378, 0.0515], ["Al", 0.7922, 0.7933, 0.9814], ["Ge", 0.3809, 0.5813, 0.8122], ["O", 0.0024, 0.257, 0.0293], ["Al", 0.3377, 0.2258, 0.7163], ["Al", 0.0295, 0.947, 0.5376], ["Ge", 0.1254, 0.0295, 0.7688], ["O", 0.2767, 0.0842, 0.783], ["Al", 0.4653, 0.8794, 0.6081], ["O", 0.7479, 0.1201, 0.9655], ["O", 0.1371, 0.8907, 0.8028], ["O", 0.4013, 0.698, 0.0705], ["Al", 0.1705, 0.2135, 0.3048], ["Al", 0.2158, 0.7775, 0.7411], ["O", 0.5713, 0.4959, 0.1168], ["O", 0.0853, 0.4246, 0.83], ["O", 0.9479, 0.0093, 0.4222], ["Al", 0.8304, 0.218, 0.7163], ["Al", 0.0763, 0.9923, 0.3206], ["O", 0.5968, 0.3063, 0.9523], ["Al", 0.6092, 0.5034, 0.2736], ["O", 0.8929, 0.5858, 0.6701], ["O", 0.5227, 0.1463, 0.3891], ["O", 0.0822, 0.4621, 0.5823], ["Al", 0.648, 0.1401, 0.2904], ["O", 0.328, 0.2754, 0.3168], ["Al", 0.0002, 0.6149, 0.074], ["O", 0.7105, 0.9993, 0.2924], ["O", 0.4666, 0.082, 0.9415], ["Al", 0.9801, 0.3615, 0.9156], ["Al", 0.8009, 0.9593, 0.414], ["Al", 0.8174, 0.899, 0.7065], ["Al", 0.7444, 0.2705, 0.9702], ["Al", 0.7985, 0.3444, 0.2608], ["Al", 0.471, 0.7486, 0.3661], ["O", 0.846, 0.3015, 0.854], ["O", 0.7681, 0.8006, 0.1493], ["Al", 0.4338, 0.0715, 0.4911], ["Al", 0.2679, 0.8334, 0.4722], ["Al", 0.4496, 0.3468, 0.911], ["O", 0.3407, 0.168, 0.5633], ["O", 0.4731, 0.3059, 0.7465], ["O", 0.5309, 0.864, 0.7524], ["O", 0.9705, 0.4664, 0.036], ["O", 0.9419, 0.7467, 0.0152], ["O", 0.5885, 0.1635, 0.1496], ["O", 0.5515, 0.7856, 0.5025], ["O", 0.3136, 0.2659, 0.8792], ["O", 0.7949, 0.0615, 0.7439], ["O", 0.1012, 0.2708, 0.4398], ["O", 0.5557, 0.3588, 0.2775], ["O", 0.1499, 0.6197, 0.0593], ["O", 0.2101, 0.0985, 0.0288], ["Al", 0.0315, 0.37, 0.1383], ["O", 0.7577, 0.488, 0.2952], ["Ge", 0.6453, 0.8881, 0.1913], ["Ge", 0.3237, 0.128, 0.9352], ["Ge", 0.1695, 0.4217, 0.7043], ["O", 0.5241, 0.6241, 0.2895], ["O", 0.9412, 0.2574, 0.6251], ["Ge", 0.0222, 0.6074, 0.5838], ["Ge", 0.4421, 0.5814, 0.1428], ["O", 0.8719, 0.4337, 0.4776], ["O", 0.2883, 0.6994, 0.8557], ["O", 0.9485, 0.875, 0.6361], ["O", 0.9894, 0.6267, 0.4372], ["O", 0.7476, 0.3291, 0.114], ["O", 0.1113, 0.0579, 0.6147], ["O", 0.1937, 0.0885, 0.3913], ["O", 0.6842, 0.2146, 0.6497], ["O", 0.7656, 0.2251, 0.3357], ["Al", 0.0618, 0.1216, 0.0657], ["Al", 0.8868, 0.7728, 0.2564], ["O", 0.5174, 0.0312, 0.6164], ["O", 0.1267, 0.6844, 0.6583], ["Ge", 0.6071, 0.7435, 0.7826], ["O", 0.7134, 0.6058, 0.4932], ["Al", 0.5987, 0.0764, 0.0201], ["O", 0.4148, 0.3129, 0.0749], ["Al", 0.9889, 0.3436, 0.517], ["Al", 0.7028, 0.7508, 0.5147], ["Al", 0.5708, 0.3246, 0.1164], ["Al", 0.4682, 0.2905, 0.3879], ["O", 0.9298, 0.6333, 0.2196], ["O", 0.387, 0.935, 0.4657], ["O", 0.1275, 0.8834, 0.4363], ["O", 0.9524, 0.3962, 0.2682], ["Al", 0.9062, 0.5325, 0.3408], ["Ge", 0.7816, 0.5132, 0.5852], ["O", 0.5214, 0.8475, 0.2636], ["Al", 0.5856, 0.335, 0.6412], ["Al", 0.3175, 0.3585, 0.187], ["O", 0.3, 0.5029, 0.7026]]}, "run_times": ["r²SCAN and HSE06 on the channel's crystal in our DFT code (8 atoms): 8 s on 16 vCPUs (Intel Xeon).", "melt and quench of the insulator on the channel with PET-MAD, 10 runs (297 atoms): 915 to 1,976 s each on 16 vCPUs (AMD EPYC, Intel Xeon).", "r²SCAN relaxation of the stack in our DFT code, 10 runs (393 atoms): 153 to 537 s each on 16 vCPUs (AMD EPYC, Intel Xeon).", "melt, quench and vibrations of the glass with PET-MAD, on its energy's gradient, 6 runs (117 atoms): 3,536 to 3,741 s each on 4 vCPUs (AMD EPYC).", "r²SCAN relaxation of the glass in our DFT code, 6 runs (117 atoms): 115 to 601 s each on 16 vCPUs (AMD EPYC, Intel Xeon).", "levels of the glass in our DFT code, once with HSE06 and twice with dielectric-dependent PBE0, 6 runs (117 atoms): 158 to 299 s each on 16 vCPUs (AMD EPYC, Intel Xeon)."]}